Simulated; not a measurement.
{"material": "amorphous Hf₅₀La₃₉Si₁₁ oxynitride with 47% N", "nominal_atomic_percent": {"Hf": 20.31, "La": 15.84, "N": 27.91, "O": 31.47, "Si": 4.47}, "how_its_cells_were_made": "The learned potential PET-MAD-S 1.6 cooled 6 melts of about 100 atoms (starting temperature 4400 to 4500 K) at 96 to 99 K/ps, with its pressure corrected to DFT's, to 45% of their starting temperature, and then to 300 K in a few ps. VASP, in r²SCAN+rVV10 without spin, then relaxed each glass's atoms and volume at 0 K. Springs kept the hot anions from pairing. So fast a quench leaves more disorder than a real glass has, and the composition may really crystallise or unmix.", "cell": "Number 1 of 6. One cell's values scatter about the glass's.", "atoms_in_the_cell": {"Hf": 21, "La": 16, "N": 28, "O": 32, "Si": 4}, "structure": {"method": "A learned potential's quench, last relaxed in r²SCAN+rVV10 by our DFT code.", "cubic_cell_side_angstrom": 11.509, "positions_angstrom": {"Hf": [[5.2, 1.47, 3.73], [5.11, 10.56, 10.0], [3.35, 9.52, 3.86], [2.95, 7.97, 9.36], [0.57, 9.58, 5.1], [6.64, 10.3, 2.52], [6.97, 2.91, 1.85], [6.5, 5.17, 11.3], [10.15, 6.52, 4.23], [2.4, 6.17, 4.19], [8.78, 8.73, 10.94], [7.86, 10.77, 8.75], [9.72, 5.11, 10.01], [4.36, 8.17, 1.17], [7.8, 7.0, 2.01], [7.51, 3.0, 8.8], [4.69, 5.18, 2.33], [9.93, 4.13, 6.46], [4.28, 4.24, 8.47], [2.72, 2.87, 2.0], [9.73, 9.9, 2.97]], "La": [[1.01, 0.04, 1.89], [0.65, 2.54, 9.82], [10.01, 8.08, 7.39], [1.29, 5.64, 7.51], [6.44, 7.25, 8.53], [6.96, 4.67, 4.97], [4.32, 10.62, 6.76], [11.13, 4.32, 1.79], [0.53, 10.37, 9.61], [7.27, 8.72, 5.31], [1.55, 1.77, 5.18], [10.3, 0.34, 7.0], [0.99, 7.73, 1.71], [9.37, 1.07, 0.09], [2.67, 5.26, 11.18], [9.39, 1.62, 3.83]], "N": [[6.29, 0.69, 1.78], [0.14, 5.83, 11.16], [4.59, 5.29, 4.33], [7.7, 4.97, 9.49], [6.98, 2.4, 3.97], [10.1, 8.5, 4.8], [9.57, 10.29, 9.79], [6.89, 5.0, 1.87], [8.5, 9.1, 1.52], [4.84, 3.1, 2.23], [6.91, 9.35, 10.0], [3.51, 9.87, 9.01], [2.24, 10.91, 4.77], [3.88, 2.41, 4.97], [10.1, 0.16, 2.06], [4.69, 0.97, 10.89], [5.59, 2.6, 8.75], [2.35, 4.69, 5.73], [2.17, 8.11, 5.0], [0.98, 2.28, 2.99], [4.89, 6.34, 0.44], [4.01, 6.3, 8.81], [0.48, 6.1, 3.43], [6.93, 2.84, 11.18], [0.97, 7.68, 9.01], [9.77, 7.2, 9.69], [5.24, 10.56, 4.1], [2.61, 4.91, 2.04]], "O": [[4.98, 10.23, 0.67], [2.73, 9.55, 1.97], [8.11, 3.56, 6.92], [7.88, 7.04, 6.87], [10.81, 2.47, 6.01], [9.05, 2.77, 1.89], [10.72, 4.36, 8.42], [9.71, 6.39, 2.15], [5.88, 11.36, 8.38], [0.07, 9.83, 7.07], [7.87, 6.78, 4.05], [8.08, 10.66, 3.89], [10.19, 3.36, 10.98], [10.93, 11.4, 4.84], [4.63, 3.94, 10.62], [1.95, 3.0, 0.18], [10.76, 6.03, 6.26], [11.27, 8.61, 11.35], [5.56, 8.79, 6.87], [0.24, 9.53, 2.92], [2.76, 7.88, 11.32], [3.54, 0.78, 1.94], [9.41, 4.48, 4.55], [0.58, 0.82, 8.29], [2.35, 3.88, 8.75], [3.56, 7.31, 2.75], [5.03, 4.28, 6.64], [8.53, 1.23, 8.85], [0.23, 0.57, 11.16], [7.69, 6.86, 11.45], [8.46, 10.05, 7.04], [6.07, 8.29, 2.36]], "Si": [[11.38, 7.3, 10.31], [3.93, 4.09, 5.38], [4.81, 0.41, 0.97], [5.42, 2.44, 10.46]]}}, "density": {"method": "The volume that VASP's r²SCAN+rVV10 gave after the learned potential's quench.", "known_error": "It was 4% from the measured density (root mean square) in 45 oxide glasses and dense films.", "g_per_cm3": 7.61}, "thermal_conductivity": {"method": "Calculated by the harmonic theory of Allen and Feldman, in r²SCAN+rVV10 without spin, by our plane-wave PAW DFT code. That relaxed the cell's atoms again at its volume, to 0.003 eV/Å, and found its force constants by perturbation theory, at 500 eV and Γ. They were interpolated to 4×4×4 wavevectors, with the long-ranged forces of the Born charges. A mode's diffusivity sums its couplings to the others by the heat flux, and we gave that sum's delta function a Gaussian's standard deviation of 0.99 meV, which is four spacings of the lower half of the modes. The modes have Bose–Einstein statistics, and the structure is frozen at every temperature. Anharmonicity, the long free paths of sound waves, any electrons' heat and a film's interfaces are left out.", "known_error": "It usually reads low, and it failed its check on films. For about 55 bulk oxide glasses at room temperature, it gave a median 0.8 of the measured value, and 0.65 to 1.1 for eight in ten. About a quarter of those were measured as diffusivities, which we multiplied by our own heat capacities. For 19 oxide and nitride films the median was 0.8 too, but that range was 0.5 to 1.6, and it predicted the changes between one laboratory's films no better than assuming none. In–Zn and In–Ga–Zn oxides read 0.45 to 0.75, and no oxide of Hf or Zr could be checked. Other temperatures are nearly unchecked, and the cold values can be much lower still, as Si₃N₄'s was at 100 K.", "at_300_k_w_per_m_k": 0.652, "along_x_y_and_z_at_300_k_w_per_m_k": [0.655, 0.672, 0.628], "by_temperature_w_per_m_k": {"100 K": 0.351, "150 K": 0.463, "200 K": 0.547, "250 K": 0.608, "300 K": 0.652, "400 K": 0.706, "500 K": 0.736, "600 K": 0.754}}, "dielectric_response": {"method": "Perturbation theory in r²SCAN+rVV10 by our DFT code, on a shifted 2×2×2 mesh, with the ions' part from the harmonic modes at Γ. One soft mode can dominate that part in a cell.", "known_error": "These weren't themselves checked against measurements. In 356 oxide cells both constants were a median 2% above those of a method in VASP, whose static constant erred by about 25% against measured oxides. That one was 1.6 to 1.8 times too high for five of nine films with much La or Zr, and only 0.4 to 0.6 of the four highest measured constants, those of Nb₂O₅, SrTa₂O₆, LaLuO₃ and a bismuth borate.", "electronic_dielectric_constant": 5.29, "static_dielectric_constant": 23.9, "mean_born_charges_e": {"Hf": 4.39, "La": 4.17, "N": -3.09, "O": -2.64, "Si": 3.06}}, "run_times": ["r²SCAN+rVV10 relaxation, perturbation theory with a field and Allen–Feldman sums in our DFT code (101 atoms): 1,067 s on 16 vCPUs (AMD EPYC)."]}